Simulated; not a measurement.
{"series": "Core levels of the products of the adsorption of HCOOH on bixbyite Y₂O₃(111)", "what_changes": "how the surface is ended", "about": "These values are gathered from the members' own records, and the series may have further members that aren't given here. A pair of members is compared in the methods that have both. The methods disagree on it if two put it in opposite orders, each by more than any stated margin, and it's otherwise too close to tell if one is within that margin. Signs are counted likewise. A percentage is null where the mean size is within the margin. Agreement between methods doesn't show that they're right.", "quantities": [{"quantity": "O 1s binding energy from the clean face's vacuum level, in eV", "methods_and_checks": ["Plane-wave PAW DFT in VASP 6.6.1, as the difference of total energies with and without a core hole, corrected on a surface for the hole's periodic images. Each functional takes the same structure, which r²SCAN+rVV10 in our DFT code relaxed, mostly from a learned potential's proposal. Each element's binding energies are tied to one measured line, so the functionals' agreement on their size shows little, and it's their changes between members that test them. The runs have a frozen core, and on our test molecules r²SCAN's 2p shifts of Al, Si, P and S were on average 6 to 7% larger than all-electron PySCF's, by up to 0.6 eV, and some metals' were off by as large a share or more. A small shift whose initial- and final-state parts nearly cancel can be off by a larger one. A member with unlike atoms of an element gives the sort that its note names. Unless the quantity names an element, that atom can be of another element from one member to the next, as the one that binds comes first. Outside metals each face has its own zero, its vacuum level, so a change of binding energy between faces includes that of their potentials, and spectra wouldn't show it as it stands. Members can differ in their site and coverage, and their own records have the known errors."], "members": [{"member": "bare bixbyite Y₂O₃(111)", "note": "1s of O in CHO2, bonded to C, and to 2 Y of the surface; its sort is unchecked against measurements", "r²SCAN": 537.06, "HSE06": 537.04, "PBEsol": 537.08}, {"member": "fluorinated bixbyite Y₂O₃(111), with 3.1 bridging F per nm²", "note": "1s of O in CHO2, bonded to C, and to 2 Y of the surface; its sort is unchecked against measurements", "r²SCAN": 536.91, "HSE06": 536.87, "PBEsol": 536.95}, {"member": "hydroxylated bixbyite Y₂O₃(111), with 3.1 bridging OH per nm²", "note": "1s of O in CHO2, bonded to C, and to 2 Y of the surface; its sort is unchecked against measurements", "r²SCAN": 536.11, "HSE06": 536.05, "PBEsol": 536.14}], "agreement": {"margin": 0.1, "all methods": {"on_each_member's_sign": {"agree": 3, "disagree": 0}, "on_each_pair's_order": {"agree": 3, "disagree": 0}}, "HSE06 against r²SCAN": {"on_each_member's_sign": {"agree": 3, "disagree": 0}, "on_each_pair's_order": {"agree": 3, "disagree": 0}, "mean_difference": -0.04, "mean_absolute_difference_as_percent_of_the_mean_size": 0.0, "mean_absolute_difference_in_changes_between_members_as_percent_of_their_mean_size": 4.2}, "PBEsol against r²SCAN": {"on_each_member's_sign": {"agree": 3, "disagree": 0}, "on_each_pair's_order": {"agree": 3, "disagree": 0}, "mean_difference": 0.03, "mean_absolute_difference_as_percent_of_the_mean_size": 0.0, "mean_absolute_difference_in_changes_between_members_as_percent_of_their_mean_size": 2.1}}}, {"quantity": "shift from free HCOOH's O bonded to C, in eV", "methods_and_checks": ["Plane-wave PAW DFT in VASP 6.6.1, as the difference of total energies with and without a core hole, corrected on a surface for the hole's periodic images. Each functional takes the same structure, which r²SCAN+rVV10 in our DFT code relaxed, mostly from a learned potential's proposal. Each element's binding energies are tied to one measured line, so the functionals' agreement on their size shows little, and it's their changes between members that test them. The runs have a frozen core, and on our test molecules r²SCAN's 2p shifts of Al, Si, P and S were on average 6 to 7% larger than all-electron PySCF's, by up to 0.6 eV, and some metals' were off by as large a share or more. A small shift whose initial- and final-state parts nearly cancel can be off by a larger one. A member with unlike atoms of an element gives the sort that its note names. Unless the quantity names an element, that atom can be of another element from one member to the next, as the one that binds comes first. Outside metals each face has its own zero, its vacuum level, so a change of binding energy between faces includes that of their potentials, and spectra wouldn't show it as it stands. Members can differ in their site and coverage, and their own records have the known errors."], "members": [{"member": "bare bixbyite Y₂O₃(111)", "note": "1s of O in CHO2, bonded to C, and to 2 Y of the surface; counted from free HCOOH's O bonded to C; its sort is unchecked against measurements", "r²SCAN": -1.82, "HSE06": -1.84, "PBEsol": -1.88}, {"member": "fluorinated bixbyite Y₂O₃(111), with 3.1 bridging F per nm²", "note": "1s of O in CHO2, bonded to C, and to 2 Y of the surface; counted from free HCOOH's O bonded to C; its sort is unchecked against measurements", "r²SCAN": -1.97, "HSE06": -2.01, "PBEsol": -2.01}, {"member": "hydroxylated bixbyite Y₂O₃(111), with 3.1 bridging OH per nm²", "note": "1s of O in CHO2, bonded to C, and to 2 Y of the surface; counted from free HCOOH's O bonded to C; its sort is unchecked against measurements", "r²SCAN": -2.77, "HSE06": -2.82, "PBEsol": -2.82}], "agreement": {"margin": 0.1, "all methods": {"on_each_member's_sign": {"agree": 3, "disagree": 0}, "on_each_pair's_order": {"agree": 3, "disagree": 0}}, "HSE06 against r²SCAN": {"on_each_member's_sign": {"agree": 3, "disagree": 0}, "on_each_pair's_order": {"agree": 3, "disagree": 0}, "mean_difference": -0.0367, "mean_absolute_difference_as_percent_of_the_mean_size": 1.7, "mean_absolute_difference_in_changes_between_members_as_percent_of_their_mean_size": 3.2}, "PBEsol against r²SCAN": {"on_each_member's_sign": {"agree": 3, "disagree": 0}, "on_each_pair's_order": {"agree": 3, "disagree": 0}, "mean_difference": -0.05, "mean_absolute_difference_as_percent_of_the_mean_size": 2.3, "mean_absolute_difference_in_changes_between_members_as_percent_of_their_mean_size": 2.1}}}, {"quantity": "C 1s binding energy from the clean face's vacuum level, in eV", "methods_and_checks": ["Plane-wave PAW DFT in VASP 6.6.1, as the difference of total energies with and without a core hole, corrected on a surface for the hole's periodic images. Each functional takes the same structure, which r²SCAN+rVV10 in our DFT code relaxed, mostly from a learned potential's proposal. Each element's binding energies are tied to one measured line, so the functionals' agreement on their size shows little, and it's their changes between members that test them. The runs have a frozen core, and on our test molecules r²SCAN's 2p shifts of Al, Si, P and S were on average 6 to 7% larger than all-electron PySCF's, by up to 0.6 eV, and some metals' were off by as large a share or more. A small shift whose initial- and final-state parts nearly cancel can be off by a larger one. A member with unlike atoms of an element gives the sort that its note names. Unless the quantity names an element, that atom can be of another element from one member to the next, as the one that binds comes first. Outside metals each face has its own zero, its vacuum level, so a change of binding energy between faces includes that of their potentials, and spectra wouldn't show it as it stands. Members can differ in their site and coverage, and their own records have the known errors."], "members": [{"member": "bare bixbyite Y₂O₃(111)", "note": "1s of C in CHO2, bonded to H and 2 O; its own record has a doubt; its sort is unchecked against measurements. Its energy was slow to settle, probably as electrons drifted into a level that the hole pulls down, so every functional's value may include some or all of that transfer. Its values, but for PBEsol's, are from a second start, which stops sooner, with less transfer of electrons, and where a transfer is real the first may be the better.", "HSE06": 293.9, "PBEsol": 293.3}, {"member": "fluorinated bixbyite Y₂O₃(111), with 3.1 bridging F per nm²", "note": "1s of C in CHO2, bonded to H and 2 O; its own record has a doubt; its sort is unchecked against measurements. Its energy was slow to settle, probably as electrons drifted into a level that the hole pulls down, so every functional's value may include some or all of that transfer.", "r²SCAN": 293.45, "HSE06": 293.83, "PBEsol": 293.31}, {"member": "hydroxylated bixbyite Y₂O₃(111), with 3.1 bridging OH per nm²", "note": "1s of C in CHO2, bonded to H and 2 O; its own record has a doubt; its sort is unchecked against measurements. Its energy was slow to settle, probably as electrons drifted into a level that the hole pulls down, so every functional's value may include some or all of that transfer.", "r²SCAN": 292.63, "HSE06": 293.02, "PBEsol": 292.49}]}, {"quantity": "shift from free HCOOH's C bonded to H and 2 O, in eV", "methods_and_checks": ["Plane-wave PAW DFT in VASP 6.6.1, as the difference of total energies with and without a core hole, corrected on a surface for the hole's periodic images. Each functional takes the same structure, which r²SCAN+rVV10 in our DFT code relaxed, mostly from a learned potential's proposal. Each element's binding energies are tied to one measured line, so the functionals' agreement on their size shows little, and it's their changes between members that test them. The runs have a frozen core, and on our test molecules r²SCAN's 2p shifts of Al, Si, P and S were on average 6 to 7% larger than all-electron PySCF's, by up to 0.6 eV, and some metals' were off by as large a share or more. A small shift whose initial- and final-state parts nearly cancel can be off by a larger one. A member with unlike atoms of an element gives the sort that its note names. Unless the quantity names an element, that atom can be of another element from one member to the next, as the one that binds comes first. Outside metals each face has its own zero, its vacuum level, so a change of binding energy between faces includes that of their potentials, and spectra wouldn't show it as it stands. Members can differ in their site and coverage, and their own records have the known errors."], "members": [{"member": "bare bixbyite Y₂O₃(111)", "note": "1s of C in CHO2, bonded to H and 2 O; counted from free HCOOH's C bonded to H and 2 O; its own record has a doubt; its sort is unchecked against measurements. Its energy was slow to settle, probably as electrons drifted into a level that the hole pulls down, so every functional's value may include some or all of that transfer. Its values, but for PBEsol's, are from a second start, which stops sooner, with less transfer of electrons, and where a transfer is real the first may be the better.", "HSE06": -2.02, "PBEsol": -2.29}, {"member": "fluorinated bixbyite Y₂O₃(111), with 3.1 bridging F per nm²", "note": "1s of C in CHO2, bonded to H and 2 O; counted from free HCOOH's C bonded to H and 2 O; its own record has a doubt; its sort is unchecked against measurements. Its energy was slow to settle, probably as electrons drifted into a level that the hole pulls down, so every functional's value may include some or all of that transfer.", "r²SCAN": -2.27, "HSE06": -2.08, "PBEsol": -2.28}, {"member": "hydroxylated bixbyite Y₂O₃(111), with 3.1 bridging OH per nm²", "note": "1s of C in CHO2, bonded to H and 2 O; counted from free HCOOH's C bonded to H and 2 O; its own record has a doubt; its sort is unchecked against measurements. Its energy was slow to settle, probably as electrons drifted into a level that the hole pulls down, so every functional's value may include some or all of that transfer.", "r²SCAN": -3.09, "HSE06": -2.89, "PBEsol": -3.1}]}, {"quantity": "shift from the substrate's own line, of a surface atom that the species has changed, in eV", "methods_and_checks": ["Plane-wave PAW DFT in VASP 6.6.1, as the difference of total energies with and without a core hole, corrected on a surface for the hole's periodic images. Each functional takes the same structure, which r²SCAN+rVV10 in our DFT code relaxed, mostly from a learned potential's proposal. Each element's binding energies are tied to one measured line, so the functionals' agreement on their size shows little, and it's their changes between members that test them. The runs have a frozen core, and on our test molecules r²SCAN's 2p shifts of Al, Si, P and S were on average 6 to 7% larger than all-electron PySCF's, by up to 0.6 eV, and some metals' were off by as large a share or more. A small shift whose initial- and final-state parts nearly cancel can be off by a larger one. A member with unlike atoms of an element gives the sort that its note names. Unless the quantity names an element, that atom can be of another element from one member to the next, as the one that binds comes first. Outside metals each face has its own zero, its vacuum level, so a change of binding energy between faces includes that of their potentials, and spectra wouldn't show it as it stands. Members can differ in their site and coverage, and their own records have the known errors."], "members": [{"member": "bare bixbyite Y₂O₃(111)", "note": "3d5/2 of surface Y bonded to 5 O, and to O of the species; its sort is unchecked against measurements", "r²SCAN": 0.31, "HSE06": 0.32, "PBEsol": 0.3}, {"member": "fluorinated bixbyite Y₂O₃(111), with 3.1 bridging F per nm²", "note": "3d5/2 of surface Y bonded to 5 O, and to O of the species; its sort is unchecked against measurements", "r²SCAN": 0.58, "HSE06": 0.61, "PBEsol": 0.54}, {"member": "hydroxylated bixbyite Y₂O₃(111), with 3.1 bridging OH per nm²", "note": "3d5/2 of surface Y bonded to 6 O, and to O of the species; its sort is unchecked against measurements", "r²SCAN": 0.53, "HSE06": 0.54, "PBEsol": 0.5}], "agreement": {"margin": 0.1, "all methods": {"on_each_member's_sign": {"agree": 3, "disagree": 0}, "on_each_pair's_order": {"agree": 2, "disagree": 0, "too_close_to_tell": 1}}, "HSE06 against r²SCAN": {"on_each_member's_sign": {"agree": 3, "disagree": 0}, "on_each_pair's_order": {"agree": 2, "disagree": 0, "too_close_to_tell": 1}, "mean_difference": 0.0167, "mean_absolute_difference_as_percent_of_the_mean_size": 3.5, "mean_absolute_difference_in_changes_between_members_as_percent_of_their_mean_size": 7.4}, "PBEsol against r²SCAN": {"on_each_member's_sign": {"agree": 3, "disagree": 0}, "on_each_pair's_order": {"agree": 2, "disagree": 0, "too_close_to_tell": 1}, "mean_difference": -0.0267, "mean_absolute_difference_as_percent_of_the_mean_size": 5.6, "mean_absolute_difference_in_changes_between_members_as_percent_of_their_mean_size": 11.1}}}]}